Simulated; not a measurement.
{"film": "amorphous In–Ga–Zn oxide (In:Ga:Zn = 1:1:2)", "defect": "one added H", "method": "Plane-wave PAW DFT in VASP 6.6.1, with the potentials In_d, Ga_d_GW, Zn, O and H, at 450 eV, in a periodic amorphous cell of about 72 metal atoms, made self-consistent at the one k-point (¼, ¼, ¼). Each run begins with a rough one in PBEsol, which in a charged cell gives a BRMIX warning, as it starts from neutral atoms. Every run is a single point at a structure that r²SCAN relaxed in our DFT code, in a cell that a learned potential had quenched. A defect's structure is a minimum from a search about one site. It needn't be the lowest there, nor its charge the stable one. The cell has one defect for about 100 O, and a uniform background cancels any charge. Its O are matched to the perfect film's by the least movement, which also names any vacant site, and a distance from the defect is from the nearest of that site and its H. r²SCAN and LAK are meta-GGAs, and HSE06 is a screened hybrid. A quadrupole coupling, as NMR sees it, is C_Q = eQV_zz/h, where V_zz is the largest principal value in size of the electric field gradient at the nucleus, with the atoms at rest and no spin. η is that tensor's asymmetry, from 0 to 1, and near 1 the sign of C_Q means little. Q is 2.85783 for ²H, −25.58 for ¹⁷O, 772 for ¹¹⁵In, 107 for ⁷¹Ga and 122 for ⁶⁷Zn, in mb (Pyykkö, Mol. Phys. 116, 1328, 2018), the last good to 8%. The cores are frozen, so their polarisation is left out. The atoms described are any H, any hydroxyl's O, the nearest metal to any H on metal and, where electrons are trapped, the nearby metal or pair of metals whose spheres gain most s electrons in r²SCAN. Beside an H, those must also match the metals that hold the electrons in our DFT code. If that leaves no O or no metal, the most changed one is added, which is that within 4 Å whose 1s level the defect moves most, up or down. In, Ga and Zn count as bonded to O within 2.65, 2.35 and 2.5 Å, and to H within 2.45, 2.2 and 2.25, and H to O within 1.3.", "film's_making": "The film is modelled by 8 cubic, periodic and stoichiometric cells of 162 atoms, with no surface and no hydrogen of their own. A learned potential cooled each from a melt, at 30 K/ps from 1,900 to 700 K, at no pressure. Most compositions were cooled more slowly, but those like this one then tend to crystallise. r²SCAN relaxed the cells to zero pressure, though a cube keeps a shear stress of about 1 GPa, and aged them: it put a vacancy (neutral, and +2) or a proton at each O, or a hydride beside each metal atom, relaxed, undid that and relaxed again, and kept any form that was over 0.04 eV lower with no O–O or metal–metal bond. A wider search can still find lower ones. A sputtered or ALD film isn't made so, and its structure may differ.", "known_errors": "Against PySCF's r²SCAN with all electrons in 11 small molecules, the gradients at In, Ga and Zn were on average 10 to 12% too small with the usual potentials, and 2 to 4% with semicore ones, which free the next s and p shells. With either they were about 4% too small at O, and 3% too large at H. In four cells of amorphous InGaZnO₄, semicore potentials raised In's by 10%, Ga's by 9% and Zn's by 4%. No value here is corrected for that. In five defects' cells with the usual potentials, a cutoff of 600 eV or four k-points moved an element's in r²SCAN by under 1% on average. No larger cell was tried, and no second code has repeated a film.", "lab_check": "Against seven measured couplings of Zn, Ga and O in crystalline oxides and hydroxides, r²SCAN's median miss was 20%, which misses our bar of 15%, LAK's 20% and HSE06's 18%. r²SCAN's were 20 to 26% too small at three Ga, 43% at the one Zn, and up to 17% too large at three O. With semicore potentials, which we tried afterwards, its median miss was 18%. We found none at In or H, or in a film.", "series": "Quadrupole couplings: added H atoms in amorphous In–Ga–Zn oxide (In:Ga:Zn = 1:1:2)", "cell": {"name": "cell 6, site 122", "atoms_with_no_defect": "In18 Ga18 Zn36 O90", "side_Å": 12.8, "film's_density_g/cm³": 5.67}, "charge": "+1", "hydrogen_is": "a hydroxyl", "atoms_within_4_Å_of_the_defect_or_described_below,_by_their_numbers_in_this_cell,_xyz_in_Å": "H 162: 0.00 0.00 0.00; O 103: -0.60 -0.50 -0.58; Zn 51: -0.76 -2.36 -0.07; Zn 69: 0.10 -0.04 -2.57; Zn 45: -2.60 0.09 -0.11; O 76: -2.05 1.13 1.43; O 129: 2.64 -0.03 0.82; Zn 54: -0.90 0.27 2.76; O 85: 1.94 2.18 -0.62; Zn 40: 2.77 0.43 -1.07; O 98: 1.93 -0.62 -2.41; O 146: 0.77 1.45 2.75; O 160: -0.34 1.89 -2.58; In 8: 2.11 -1.91 1.69; O 122: 0.81 -3.23 0.67; In 10: 2.11 2.29 1.40; O 94: 0.38 -1.25 3.19; Zn 66: -1.80 2.93 0.36; O 120: -2.82 1.87 -1.08; Ga 18: 0.83 3.08 -1.78; O 130: -3.34 -1.16 -1.47; O 80: -1.78 -3.18 1.47; O 121: -1.09 -1.12 -3.67", "about_this_form": ["The film doesn't go back once this defect is undone, so its changes include a lasting rearrangement."], "nuclei": [{"nucleus": "²H of atom 162", "is": "a hydroxyl's H", "neighbours_(and_how_many_O_each_metal_has)": "nearest O at 0.967 and 2.74 Å; its O has Zn at 1.94 Å (4 O), Zn at 2.14 Å (5 O), Zn at 2.16 Å (4 O)", "C_Q_MHz": {"r²SCAN": 0.299, "LAK": 0.3, "HSE06": 0.301}, "η": {"r²SCAN": 0.03, "LAK": 0.03, "HSE06": 0.03}}, {"nucleus": "¹⁷O of atom 103", "is": "a hydroxyl's O", "neighbours_(and_how_many_O_each_metal_has)": "Zn at 1.94 Å (4 O), Zn at 2.14 Å (5 O), Zn at 2.16 Å (4 O); H at 0.967 Å", "from_the_defect_Å": 0.97, "in_the_perfect_film": "Zn at 1.89 Å (4 O), Zn at 2.04 Å (5 O), Zn at 2.09 Å (4 O), Zn at 2.10 Å (4 O)", "moved_from_there_Å": 0.35, "in_the_perfect_film_in_r²SCAN": {"C_Q_MHz": -2.15, "η": 0.81}, "C_Q_MHz": {"r²SCAN": -6.62, "LAK": -6.9, "HSE06": -6.67}, "η": {"r²SCAN": 0.46, "LAK": 0.42, "HSE06": 0.46}}, {"nucleus": "⁶⁷Zn of atom 51", "is": "the most changed metal within 4 Å", "neighbours": "O at 1.90, 1.94, 1.94 and 2.02 Å; nearest metal Zn at 3.07 Å", "from_the_defect_Å": 2.49, "in_the_perfect_film": "O at 1.89, 1.91, 1.96 and 2.04 Å; nearest metal Zn at 3.03 Å", "moved_from_there_Å": 0.01, "in_the_perfect_film_in_r²SCAN": {"C_Q_MHz": 21.9, "η": 0.81}, "C_Q_MHz": {"r²SCAN": 17.0, "LAK": 17.2, "HSE06": 17.4}, "η": {"r²SCAN": 0.17, "LAK": 0.16, "HSE06": 0.16}}], "other_atoms_within_4_Å": {"columns": "the atom (and its neighbours), its distance from the defect in Å, C_Q in MHz in the perfect film in r²SCAN, the same here in r²SCAN, LAK and HSE06, and η here in r²SCAN", "rows": ["Zn 69 (4 O) 2.57 -9.2 24.0 24.7 24.7 0.45", "Zn 45 (5 O) 2.60 -18.8 -27.1 -27.8 -28.0 0.56", "O 76 (InZn3) 2.74 -2.40 1.90 1.74 2.05 0.80", "O 129 (In2Zn2) 2.77 -3.45 -3.25 -3.06 -3.44 0.77", "Zn 54 (5 O, was 4 O) 2.92 23.9 -19.1 -19.4 -19.9 0.67", "O 85 (InGaZn) 2.99 5.19 5.20 4.71 5.45 0.68", "Zn 40 (4 O) 3.00 -20.7 -19.4 -19.6 -20.4 0.21", "O 98 (GaZn2) 3.14 4.58 4.63 4.21 4.83 0.75", "O 146 (In2Zn2) 3.20 -1.18 2.36 2.08 2.62 0.46", "O 160 (Ga2Zn) 3.22 5.85 6.21 5.83 6.38 0.20", "In 8 (6 O) 3.31 -222 -242 -240 -256 0.86", "O 122 (In2Zn2) 3.39 -1.41 -1.58 -1.53 -1.57 0.85", "In 10 (5 O) 3.41 -250 -262 -258 -277 0.44", "O 94 (In2Zn2) 3.44 -4.01 -2.81 -2.67 -3.00 0.39", "Zn 66 (5 O) 3.46 18.9 17.9 18.3 18.0 0.46", "O 120 (GaZn3) 3.55 -1.59 -1.56 -1.47 -1.68 0.68", "Ga 18 (4 O) 3.65 -11.0 -12.8 -12.7 -13.3 0.97", "O 130 (In2Zn2) 3.82 1.54 1.68 1.62 1.72 0.59", "O 80 (InGaZn2) 3.93 -2.82 -2.53 -2.43 -2.67 0.44", "O 121 (In2GaZn) 3.99 2.35 2.23 2.19 2.22 0.20"]}, "run_times": ["r²SCAN ground state, with core levels and field gradients, in VASP, 2 runs (162 to 163 atoms): 528 to 575 s each on 16 vCPUs (AMD EPYC, Intel Xeon).", "LAK ground state, with core levels and field gradients, in VASP (163 atoms): 900 s on 16 vCPUs (Intel Xeon).", "HSE06 ground state, with core levels and field gradients, in VASP (163 atoms): 2,907 s on 16 vCPUs (AMD EPYC)."]}